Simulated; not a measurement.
{"title": "A matched pair for the selective deposition of Ru: Ru(tmm)(CO)₃, with BuPO₃H₂ as the inhibitor, on Ru(0001) and on AlN", "precursor": "Ru(tmm)(CO)₃ [tricarbonyl(trimethylenemethane)ruthenium]", "inhibitor": "BuPO₃H₂ [butylphosphonic acid]", "co-reactant": "H₂ [hydrogen]", "series": ["Selective deposition: Ru(tmm)(CO)₃ [tricarbonyl(trimethylenemethane)ruthenium], after each inhibitor, on two surfaces. The first is bare Ru(0001), and the second is AlN(0001), with NH₂ on three in four of the top Al atoms and NH₃ on the rest", "Selective deposition: Ru(tmm)(CO)₃ [tricarbonyl(trimethylenemethane)ruthenium], after BuPO₃H₂ [butylphosphonic acid], on two surfaces. The first is bare Ru(0001), and the second is each member in turn"], "method": "Plane-wave PAW DFT, on periodic slabs. Learned potentials quenched any glass and proposed the poses and paths, and r²SCAN+rVV10 refined the lowest, so it gives the structures, bond lengths and charges. The other functionals' energies are single points on those structures, with hybrids only where the slab has a gap. A lower pose or path may exist, and only a few sorts of first reaction were searched. On a layer those were up to three sorts at what is left of the surface, and one attack on the inhibitor.", "known_errors": "Such calculations failed our test of whether they predict a measured selectivity. A kinetic rule, which we fixed beforehand, turned their energies into a call of growth on one surface, on the other, or with no selectivity. It was right for 22 of 50 published cases (44%), where always saying “no selectivity” is right for 25. Of the 25 selective cases it got 6 and had 3 backwards, and it called 9 of the other 25 selective. Where all the functionals agreed it was right for 19 of 38. On 24 further cases it got 11, as does that same guess. This tests the slabs, the energies and that rule together, and says nothing of any one energy's accuracy. The simpler comparisons of rates that are given here weren't tested themselves, and neither they nor the methods' agreement should be read as a forecast of whether or where a film grows. Each surface is one small, ideal patch, which is taken to stay as it is. A rate is that of the most reactive site that was found, however scarce, so a face with few such sites can seem as reactive as one with many. Steps, grain boundaries, dirt, later reactions, the precursor's decomposition in the gas and the growth of nuclei are left out, so a ratio of first steps' rates isn't a film's selectivity. This method's transition states missed our check against measurements: r²SCAN+rVV10 put 18 of 19, mostly of small molecules on silicon and metals, lower against the gas than experiments do, and was off by 0.38 eV on average (76% of their mean size, or 3.7 decades in a rate at 250 °C), and rev-vdW-DF2 by 0.30 eV (59%). A second check judged r²SCAN+rVV10's mean errors by pass marks that we fixed beforehand. Its measurements are mostly of small molecules, and its desorptions mostly of weakly bound ones, near 200 K. The 55 free-energy barriers to desorption from metals were 22% off, mostly too high, which passes, but is no better than guessing one value for all (rev-vdW-DF2 was 30% off, mostly too low, and misses). Without Au and Ag r²SCAN+rVV10's error is 32%, which would miss. The 31 on bare oxides and graphite were 18% off, which passes (rev-vdW-DF2 was 29% off, and misses). The 20 prefactors of desorption were 1.5 decades off, mostly too high, which only just passes, but is no better than guessing one value for all. The 16 free-energy barriers to a first reaction on metals were 26% off, mostly too low, which misses (rev-vdW-DF2 was 26% off, mostly too low, and misses). The 14 free-energy barriers to a layer's decomposition on metals were 51% off, mostly too high, which misses, and is no better than guessing one value for all (rev-vdW-DF2 was 50% off, and misses). The worst was four times too high, in a perfect layer that left its fragments no free site, and 3 more layers gave no value. The 10 chances that a precursor reacts at a collision were 4.2 decades off, too high in 8, which misses, and is no better than guessing one value for all (rev-vdW-DF2 was 4.0 decades off, too high in 8, and misses). About half of those references are our estimates from the dose that saturates a face, whereas the calculation is for its best site. The 12 chances that H₂ or CH₄ reacts at a collision with a metal were 1.6 decades off, too high in 12, which passes (rev-vdW-DF2 was 1.0 decades off, too high in 10, and passes). The 43 full layers' densities were 27% off, which misses. On metals the outcome was right for 42 of 43 molecules that react on heating, and 18 of 27 that leave whole, which misses. Another 5 of its slowest cases hadn't ended. No rate was checked for a precursor of Mo, Ru or Hf, on a native oxide, or for any precursor on a layer.", "definitions": "Energies are electronic ones, in eV, with no zero-point term. A binding energy, a top and a reaction energy count from the surface and the molecule apart, and are negative where they lie lower. A reaction's top is its highest saddle, or what stands in for one, and its products may lie higher still. Its barrier is that top above the whole molecule's bound state, as it's given. No barrier was searched between that state and the gas or a path's start, so the desorption barrier is taken as the binding's size. A reaction's values are those of the site where its path was followed, and its product may lie lower at another. A table of the fastest reaction's rates takes each method's own fastest at each temperature. But on a layer each reaction's way in from the gas was followed too, and gives the top where it's the harder step. A layer's loss counts from the intact layer, with any co-reactant apart. It's that of one of the better-held molecules, so a weaker one may go sooner, and the last ones later. A method that has no value for it is given r²SCAN+rVV10's in the fates. Those and the uptakes are a freshly dosed layer's, before any co-reactant. A star marks what is bound to the surface, and ·H a molecule or ligand that has taken up a hydrogen.", "rates": {"about": "Rates are by transition-state theory, from each named method's energies on r²SCAN+rVV10's structures, with a value for each temperature. The spread is the range of the methods' logarithms. rev-vdW-DF2 and optB88-vdW are close kin, so their agreement shows little. Gases are ideal, with their translation, rigid rotation, symmetry number and spin. Calculated vibrations are r²SCAN+rVV10's harmonic ones, of the whole molecule and of the surface's light atoms that it engages. A small imaginary one counts as real, and any under 50 cm⁻¹ is raised to that. Estimated vibrations come from a rule of ours, which turns a gas's rigid motions into soft vibrations and is fitted to calculated ones, so their prefactors are only typical ones. On 919 calculated states, most of them outside that fit, it misses the free energy's thermal part by 12% on average (about 13-fold in a rate at 280 °C), and by far more with bulky ligands, so it's shifted to match a like calculated state where there is one. For a bulky precursor that is bonded or reacting on an insulator's layer, that shift instead comes from fits of ours to how tightly its structure is held, made on about 4,000 calculated states. With each face left out in turn, they miss those states' thermal part by 5% on average (about threefold in a rate at 250 °C). They're less sure in the most crowded states, and at a top that is no saddle. On a conductor's layer the same fits are used, and are less sure, since they were made on insulators. They're corrected there by half of their mean miss on the clean face, for that precursor or else for others. Every site is taken to cover 0.2 nm², to match the calculated one, to ignore its neighbours and to trap each molecule that strikes it while it's empty. Desorption follows from that by detailed balance. “At once” marks a constant over kT/h, about 10¹³ s⁻¹, where this theory fails and no spread is given. A reaction's rate is how fast an unreacted site is converted for good, if that were its only reaction. A product can fall back until its by-product leaves, or until a further step uses it up, which is assumed to take a second. Only the time that a site spends unreacted is counted, so a rate can exceed that step's. A reaction with no barrier, whose product lies below the bound molecule, is taken straight from the gas, with no wait as that molecule, so its rate is an upper limit. A layer's group that leaves as a molecule counts as lost only once it's in the gas. An H atom that splits off an arriving molecule on a metal is assumed not to return. The rate includes the wait for a molecule, so it can't exceed the collisions, and methods that all reach that limit may still differ on the barrier. Tunnelling, other conformers and a weakly bound molecule's free gliding are left out, so the spread isn't the whole error. These are single steps on an ideal face, and not rates of growth.", "celsius": [150, 250, 350], "pressures_Pa": {"precursor": 10, "inhibitor": 100, "co-reactant": 100}}, "surfaces": {"Ru(0001)": {"is": "bare Ru(0001)", "work_function_eV": {"r²SCAN+rVV10": 5.15}}, "AlN": {"is": "AlN(0001), with NH₂ on three in four of the top Al atoms and NH₃ on the rest", "note": "The slab is undoped, so the field of the crystal's spontaneous polarisation isn't screened by carriers. Its lowest empty level lies at its back, which narrows its gap and can take an adsorbate's electron.", "slab's_band_edges_from_the_vacuum_eV": {"r²SCAN+rVV10": {"highest_filled": -5.23, "lowest_empty": -2.34}, "HSE06-D3(BJ)": {"highest_filled": -5.87, "lowest_empty": -2.4}}}}, "precursor_on_the_clean_surfaces": {"Ru(0001)": {"cell": "1.01 nm², 64 atoms before the gas, 3×3 k-points and 540 eV", "doubts": ["Some of these results are doubtful; see the notes after them."], "whole_molecule": {"held_by": "10 bonds between its C and the face's Ru, 3 bonds between its Ru and the face's Ru and 1 bond between its O and the face's Ru", "shortest_distances_Å": {"its C to the face's Ru": 2.0, "its Ru to the face's Ru": 2.66, "its O to the face's Ru": 2.19}, "its_most_stretched_bond": "Ru–C, by 61%", "bader_charge_of_the_bound_molecule_e": -1.39, "binding_energy_eV": {"r²SCAN+rVV10": -4.17, "rev-vdW-DF2": -3.54, "optB88-vdW": -3.2, "spread": "0.97 eV (23%)"}, "vibrations": "calculated", "desorption": {"log10_prefactor_per_second_at_250_C": 18.9, "log10_rate_constant_per_second": {"r²SCAN+rVV10": [-32.3, -22.5, -15.8], "rev-vdW-DF2": [-24.7, -16.3, -10.7], "optB88-vdW": [-20.7, -13.1, -8.0], "spread": [11.6, 9.4, 7.8]}}}, "fastest_reaction_by_r²SCAN+rVV10_at_250_C": {"equation": "Ru(tmm)(CO)₃ → C₇H₅O₃Ru* + H*, by C–H scission", "doubts": ["Its top is the highest structure on the lowest way through all that DFT's search calculated, and may be no true saddle.", "Some of these results are doubtful; see the notes after them."], "sort": "scission of one of its C–H bonds", "lengths_at_its_top_Å": {"C–H, parting": 1.57}, "bader_charge_of_the_gas's_atoms_at_its_end_e": -1.74, "reaction_energy_eV": {"r²SCAN+rVV10": -4.55, "rev-vdW-DF2": -3.88, "optB88-vdW": -3.49, "spread": "1.06 eV (23%)"}, "vibrations": "calculated", "log10_prefactor_per_second_at_250_C": 13.1, "notes_on_the_results": {"doubts": ["An approximate top stands in for its transition state, so its rate is rough."]}}, "other_reactions": [{"equation": "Ru(tmm)(CO)₃ → Ru(tmm)(CO)₂* + CO*", "doubts": ["Some of these results are doubtful; see the notes after them."], "r²SCAN+rVV10": {"reaction_energy_eV": -4.26}, "notes_on_the_results": {"doubts": ["At 250 °C its product mostly falls back.", "Its top has no imaginary vibration among the atoms that were moved, so it's very flat, or needs more of the face to move.", "Its reaction energy is that of a lower form of the product, to which no way was calculated."]}}], "notes_on_the_results": {"doubts": ["The bound molecule has a bond far longer than in the gas (Ru–C, by 61%), so it's only loosely called whole. Its binding, and the barriers that count from it, are those of a molecule that has already opened or partly come apart."]}}, "AlN": {"cell": "1.00 nm², 144 atoms before the gas, 1×1 k-points and 540 eV", "whole_molecule": {"held_by": "no bond or hydrogen bond, going by distances", "shortest_distances_Å": {"its O to the face's H": 2.48}, "bader_charge_of_the_bound_molecule_e": -0.02, "binding_energy_eV": {"r²SCAN+rVV10": -0.53, "rev-vdW-DF2": -0.44, "optB88-vdW": -0.63, "HSE06-D3(BJ)": -0.54, "ωB97M-V": -0.55, "spread": "0.19 eV (36%)"}, "vibrations": "calculated", "desorption": {"log10_prefactor_per_second_at_250_C": 16.9, "log10_rate_constant_per_second": {"r²SCAN+rVV10": [11.9, 12.9, "at once"], "rev-vdW-DF2": ["at once", "at once", "at once"], "optB88-vdW": [10.7, 11.9, 12.7], "HSE06-D3(BJ)": [11.8, 12.8, "at once"], "ωB97M-V": [11.6, 12.7, "at once"]}}}, "fastest_reaction_by_r²SCAN+rVV10_at_250_C": {"equation": "Ru(tmm)(CO)₃ → Ru(tmm)(CO)₂* + CO", "doubts": ["Some of these results are doubtful; see the notes after them."], "sort": "loss of its CO to the gas", "lengths_at_its_top_Å": {"Ru–C, parting": 2.12, "Ru–N, forming": 3.34}, "reaction_energy_with_the_by_product_in_the_gas_eV": {"r²SCAN+rVV10": 0.76, "rev-vdW-DF2": 0.86, "optB88-vdW": 0.62, "HSE06-D3(BJ)": 0.68, "ωB97M-V": 0.45, "spread": "0.41 eV (54%)"}, "desorption_barrier_of_the_by_product_eV": {"r²SCAN+rVV10": 0.17, "rev-vdW-DF2": 0.16, "optB88-vdW": 0.23, "HSE06-D3(BJ)": 0.19, "ωB97M-V": 0.18, "spread": "0.07 eV (41%)"}, "vibrations": "calculated", "log10_prefactor_per_second_at_250_C": 13.2, "notes_on_the_results": {"doubts": ["Its saddle is very loose, or another motion's."]}}, "other_reactions": [{"equation": "N–H* + Ru(tmm)(CO)₃ → N–Ru(CO)₃(tmm·H)*", "doubts": ["Some of these results are doubtful; see the notes after them."], "r²SCAN+rVV10": {"reaction_energy_eV": 0.75}, "notes_on_the_results": {"doubts": ["At 250 °C its product mostly falls back.", "Another proposed path, which might be lower, came to nothing in DFT.", "A path with a saddle 0.27 eV lower was passed over, for its poorer product or its other stages.", "Its reaction energy is that of a lower form of the product, to which no way was calculated."]}}]}}, "inhibitor_on_the_clean_surfaces": {"Ru(0001)": {"cell": "1.01 nm², 64 atoms before the gas, 3×3 k-points and 540 eV", "whole_molecule": {"held_by": "1 bond between its O and the face's Ru", "shortest_distances_Å": {"its O to the face's Ru": 2.14}, "bader_charge_of_the_bound_molecule_e": -0.06, "binding_energy_eV": {"r²SCAN+rVV10": -1.78, "rev-vdW-DF2": -1.46, "optB88-vdW": -1.57, "spread": "0.32 eV (18%)"}, "vibrations": "calculated", "desorption": {"log10_prefactor_per_second_at_250_C": 18.9, "log10_rate_constant_per_second": {"r²SCAN+rVV10": [-2.1, 2.0, 4.7], "rev-vdW-DF2": [1.8, 5.1, 7.3], "optB88-vdW": [0.4, 4.0, 6.4], "spread": [3.9, 3.1, 2.6]}}}, "fastest_reaction_by_r²SCAN+rVV10_at_250_C": {"equation": "BuPO₃H₂ → O₂P(OH)Bu* + H*, by O–H scission", "sort": "scission of its O–H bond", "lengths_at_its_top_Å": {"O–H, parting": 1.25}, "bader_charge_of_the_gas's_atoms_at_its_end_e": -0.94, "reaction_energy_eV": {"r²SCAN+rVV10": -2.9, "rev-vdW-DF2": -2.42, "optB88-vdW": -2.52, "spread": "0.48 eV (17%)"}, "vibrations": "calculated", "log10_prefactor_per_second_at_250_C": 12.6}, "other_reactions": [{"equation": "BuPO₃H₂ → C₄H₁₀O₃P* + H*, by C–H scission", "doubts": ["Some of these results are doubtful; see the notes after them."], "r²SCAN+rVV10": {"reaction_energy_eV": -2.25}, "notes_on_the_results": {"doubts": ["On its path the molecule comes near its periodic image, so the values include that contact.", "Its reaction energy is that of a lower form of the product, to which no way was calculated."]}}]}, "AlN": {"cell": "1.00 nm², 144 atoms before the gas, 1×1 k-points and 540 eV", "whole_molecule": {"held_by": "2 hydrogen bonds between its H and the face's N and 2 hydrogen bonds between its O and the face's H", "shortest_distances_Å": {"its H to the face's N": 1.69, "its O to the face's H": 1.86}, "its_most_stretched_bond": "O–H, by 6%", "bader_charge_of_the_bound_molecule_e": -0.12, "binding_energy_eV": {"r²SCAN+rVV10": -1.08, "rev-vdW-DF2": -0.94, "optB88-vdW": -1.06, "HSE06-D3(BJ)": -1.07, "ωB97M-V": -1.01, "spread": "0.14 eV (13%)"}, "vibrations": "calculated", "desorption": {"log10_prefactor_per_second_at_250_C": 20.0, "log10_rate_constant_per_second": {"r²SCAN+rVV10": [8.0, 10.3, 11.8], "rev-vdW-DF2": [9.6, 11.6, 12.9], "optB88-vdW": [8.2, 10.5, 12.0], "HSE06-D3(BJ)": [8.1, 10.4, 11.9], "ωB97M-V": [8.7, 10.9, 12.4], "spread": [1.6, 1.3, 1.1]}}}, "fastest_reaction_by_r²SCAN+rVV10_at_250_C": {"equation": "BuPO₃H₂ → PC₄H₁₀O₃* + H*", "doubts": ["Some of these results are doubtful; see the notes after them."], "sort": "a reaction in which its O–H bond parts", "bader_charge_of_the_gas's_atoms_at_its_end_e": -0.33, "reaction_energy_eV": {"r²SCAN+rVV10": -1.56, "rev-vdW-DF2": -1.42, "optB88-vdW": -1.62, "HSE06-D3(BJ)": -1.59, "ωB97M-V": -1.51, "spread": "0.20 eV (13%)"}, "vibrations": "calculated", "notes_on_the_results": {"doubts": ["No barrier was found on the path to its product. By r²SCAN+rVV10 at 250 °C its product mostly falls back, so its rate rests on the assumed further step, and would be higher if that is quicker.", "On its path the molecule comes near its periodic image, so the values include that contact."]}}, "other_reactions": [{"equation": "NH₂* + BuPO₃H₂ → O₂P(OH)Bu* + NH₃", "doubts": ["Some of these results are doubtful; see the notes after them."], "r²SCAN+rVV10": {"reaction_energy_with_the_by_product_in_the_gas_eV": -1.16}, "notes_on_the_results": {"doubts": ["Its saddle is that of one stage of the reaction, and wasn't joined to the reactants and the product, so a higher one may lie on the way."]}}]}}, "inhibitor_layers": {"Ru(0001)": {"form": "a layer of PC₄H₁₀O₃ from BuPO₃H₂, held by O–Ru bonds (BuPO₃H₂ → PC₄H₁₀O₃* + ½ H₂)", "molecules_in_the_cell": 9, "molecules_per_nm2": 5.7, "height_Å": 8.9, "bonds_to_the_face": {"O–Ru": {"for_each_molecule": 2.3, "mean_Å": 2.16}}, "share_of_the_face_hidden_from_above": 1.0, "widest_opening_from_above_Å": 0.0, "widest_opening_with_one_missing_Å": 2.2, "energy_of_adding_the_first_eV": {"r²SCAN+rVV10": -2.27, "rev-vdW-DF2": -1.89, "optB88-vdW": -2.03, "spread": "0.38 eV (17%)"}, "loss_by_heat": {"equation": "2 PC₄H₁₀O₃* → P₂C₈H₁₈O₅* + H₂O*", "doubts": ["An acid's layer on a metal may also decompose by C–H scission, which wasn't searched, and so may go far sooner than this.", "Some of these results are doubtful; see the notes after them."], "vibrations": "calculated and estimated", "notes_on_the_results": {"doubts": ["By r²SCAN+rVV10 at 250 °C its product mostly falls back, so its rate of crossing is an upper limit on its decomposing by this path.", "Bonds other than its own changed too, and the energies include that.", "In 2 PC₄H₁₀O₃* → P₂C₈H₁₈O₅* + H₂O* nothing was followed to the gas. Its products lie where the path ended, which may be far above their lowest places. So the molecule may decompose nearly as fast as it crosses that top."]}}}, "AlN": {"form": "a layer of PC₄H₁₀O₃ and H from BuPO₃H₂ (BuPO₃H₂ → PC₄H₁₀O₃* + H*)", "molecules_in_the_cell": 4, "molecules_per_nm2": 4.0, "height_Å": 8.2, "hydrogen_bonds": {"the face's N–H to its O": {"for_each_molecule": 2.8, "mean_Å": 1.83}}, "share_of_the_face_hidden_from_above": 0.98, "widest_opening_from_above_Å": 0.9, "widest_opening_with_one_missing_Å": 3.4, "face's_protons_left_in_the_cell": {"N–H": 30}, "energy_of_adding_the_first_eV": {"r²SCAN+rVV10": -1.61, "rev-vdW-DF2": -1.46, "optB88-vdW": -1.66, "HSE06-D3(BJ)": -1.65, "ωB97M-V": -1.53, "spread": "0.20 eV (12%)"}, "notes_on_the_results": {"doubts": ["By r²SCAN+rVV10 this form wouldn't be taken up in 100 s at 100 Pa and then stay for a second, between 100 and 300 °C, so the layer may not form."]}}}, "precursor_on_a_full_layer": {"Ru(0001)": {"cell": "1.57 nm², with 262 atoms in the slab and its layer, 2×2 k-points and a cutoff of 540 eV", "whole_molecule": {"held_by": "no bond or hydrogen bond, going by distances", "shortest_distances_Å": {"its O to an inhibitor's H": 2.52}, "height_of_its_Ru_above_the_undisturbed_layer's_highest_heavy_atom_Å": 2.5, "bader_charge_of_the_bound_molecule_e": -0.01, "binding_energy_eV": {"r²SCAN+rVV10": -0.4, "rev-vdW-DF2": -0.33, "optB88-vdW": -0.53, "spread": "0.20 eV (50%)"}, "vibrations": "estimated", "desorption": {"log10_rate_constant_per_second": {"r²SCAN+rVV10": [12.8, "at once", "at once"], "rev-vdW-DF2": ["at once", "at once", "at once"], "optB88-vdW": [11.3, 12.5, "at once"]}}}, "notes_on_the_results": {"doubts": ["The search met a form of the layer that lies 0.36 eV below the one that it was given, and its energies count from that."]}}, "AlN": "It wasn't calculated, since this layer isn't shown to stay at any of these temperatures, by any of the methods."}, "precursor_on_a_layer_with_one_molecule_missing": {"Ru(0001)": {"cell": "1.57 nm², with 244 atoms in the slab and its layer, 2×2 k-points and a cutoff of 540 eV", "whole_molecule": {"held_by": "no bond or hydrogen bond, going by distances", "shortest_distances_Å": {"its C to an inhibitor's H": 2.7}, "height_of_its_Ru_above_the_undisturbed_layer's_highest_heavy_atom_Å": 1.3, "bader_charge_of_the_bound_molecule_e": -0.01, "binding_energy_eV": {"r²SCAN+rVV10": -0.49, "rev-vdW-DF2": -0.36, "optB88-vdW": -0.61, "spread": "0.25 eV (51%)"}, "vibrations": "estimated", "desorption": {"log10_rate_constant_per_second": {"r²SCAN+rVV10": ["at once", "at once", "at once"], "rev-vdW-DF2": ["at once", "at once", "at once"], "optB88-vdW": [11.6, 12.7, "at once"]}}}, "notes_on_the_results": {"doubts": ["The search met a form of the layer that lies 0.59 eV below the one that it was given, and its energies count from that."]}}, "AlN": "It wasn't calculated, since this layer isn't shown to stay at any of these temperatures, by any of the methods."}, "comparison": {"about": "These are calculated steps on ideal slabs, and no forecast of whether or where a film grows, even where the methods agree. A rule that we built on such steps called 22 of 50 published cases of selective deposition rightly (44%), where always saying “no selectivity” gets 25. What follows comes from the same states as the rates above. The precursor's uptake is how often an empty site gains it for at least a second. Where the bound molecule stays that long, every collision is assumed to count, less any that a calculated saddle before that state turns back. Otherwise it's the collisions times the chance of its likeliest reaction that leaves its central atom there. It has a range where a product can fall back or carry that atom off, or where the whole molecule, if it ignored its neighbours, would fill most sites but leaves within a second, as the further step that uses that state up takes a second or no time. Where r²SCAN+rVV10 has a by-product leave within that second, its calculated exit is the further step, and gives no range. By our own criterion the inhibitor stays where a lone molecule takes the layer's form within 100 s at 100 Pa, and then can't return to the gas within a second. A form that loses an H to a metal, or an acidic one to a bare metallic nitride's N or a metal's adsorbed O (whose hop to the metal is assumed), stays instead unless it's over 0.2 eV uphill in free energy, with that H adsorbed or gone as H₂ at 0.1 Pa, and always where we lack the H's energy. The layer is then taken to be complete, unless heat removes one of its molecules, or takes one over the top of a scission on a metal (other than a β hydrogen's), within a second, which may only thin it, and the precursor then has no rate. Nor has it where a form that wouldn't last crosses such a top, or loses one of two fragments other than H, sooner than it returns to the gas. Otherwise, where no form stays the surface is taken to be clean, though a few molecules may still break there, and where only another form does, whose layer wasn't calculated, the precursor has no rate. A layer is full by our own cut-off on what a further molecule gains, and a missing molecule's site is as it was before the inhibitor came. Further bonds, cross-links and reactions of a molecule's leftover ligands are left out, and only a few sorts of loss were searched. A form that has given off a by-product is assumed not to return, though on a hydroxylated oxide it might, by taking a neighbouring OH's proton.", "the_inhibitor's_fate": {"Ru(0001)": {"note": "These leave out a possible way of decomposing, which wasn't searched.", "rev-vdW-DF2": ["stays", "stays", "thins or decomposes"], "optB88-vdW": ["stays", "stays", "thins or decomposes"]}, "AlN": {"r²SCAN+rVV10": ["doesn't stay", "doesn't stay", "doesn't stay"], "rev-vdW-DF2": ["doesn't stay", "doesn't stay", "doesn't stay"], "optB88-vdW": ["doesn't stay", "doesn't stay", "doesn't stay"], "HSE06-D3(BJ)": ["doesn't stay", "doesn't stay", "doesn't stay"], "ωB97M-V": ["doesn't stay", "doesn't stay", "doesn't stay"]}}, "log10_of_the_precursor's_uptake_on_Ru(0001)_over_that_on_AlN": {"without the inhibitor": {"r²SCAN+rVV10": [19.8, 16.8, 14.6], "rev-vdW-DF2": [20.4, 17.3, 15.1], "optB88-vdW": [16.9, 14.4, 12.6], "spread": [3.5, 2.9, 2.5]}}, "at_250_C": {"the inhibitor": "By r²SCAN+rVV10, on Ru(0001) the inhibitor stays, and on AlN it doesn't stay. On Ru(0001) the layer may decompose far sooner than calculated, by a scission that wasn't searched. On Ru(0001) no rate is given for the layer's loss by H₂. The film's own surface is like Ru(0001), so in this model further doses of the inhibitor would fare on the film as they do there.", "without the inhibitor": "By r²SCAN+rVV10, on Ru(0001) the precursor binds by 4.2 eV and stays, and is assumed to be taken up at every collision, which is an upper limit, as any barrier on its way in is left out. On Ru(0001) its bound state already has a bond far longer than in the gas, and so is partly reacted. On AlN the precursor is taken up by reacting (Ru(tmm)(CO)₃ → Ru(tmm)(CO)₂* + CO), at under 10^-10 s⁻¹. On AlN that reaction may have an easier way than the one that is given, so the rate may be too low. Its calculated uptake is at least tenfold faster on Ru(0001) by all 3 methods."}}, "run_times": {"about": "Measured hours of all the calculations that this pair draws on, most of which other records share. A card is a GPU.", "programs": ["dft", "dft", "PET-MAD-S 1.6.0", "dft-python", "simple-dftd3 1.7"], "r²SCAN+rVV10": {"core_hours": 2278.68, "card_hours": 0.46}, "rev-vdW-DF2": {"core_hours": 305.43}, "optB88-vdW": {"core_hours": 340.22}, "HSE06-D3(BJ)": {"core_hours": 0.76, "card_hours": 0.15}, "ωB97M-V": {"core_hours": 3.58, "card_hours": 0.26}, "searches, and other runs": {"core_hours": 1069.6, "card_hours": 0.33}}}